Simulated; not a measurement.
{"subject": "Segregation of Mo in place of Al to the coincidence interface of RuAl(110) with Ta-terminated WC-type TaN(0001)", "series": ["Guests in place of Al at the coincidence interface of RuAl(110) with Ta-terminated WC-type TaN(0001), in which the guest changes", "Mo in place of Al at the interfaces of RuAl (CsCl type), in which the other material or the faces that meet changes"], "method": "Plane-wave PAW r²SCAN, at a cutoff of 510 eV, with no spin–orbit coupling, zero-point energy or entropy. The periodic cell has 284 sites and one guest for every 1.51 nm² of the interface, 10.3 Å from its images. Its size is fixed, and its second interface, whose atoms are held, is 13.0 Å away across the RuAl. The learned potential PET-MAD proposed forms at the interface from 56 starts. r²SCAN relaxed 7 of those forms, mostly the likeliest to be lowest. The perfect crystal, in a cell of 128 sites, was searched likewise. Throughout, the perfect crystal included, the guest replaces one Al atom. It may prefer another sort of site, which isn't compared here. A guest beside a vacancy wasn't tried, and a large one may lie lower there. Nor was it tried on the sites of the TaN or inside that, where it may lie lower. Relaxations ran to 0.015 eV/Å, looser than the program's default, on 3 k-points with a Gaussian smearing of 0.25 eV. Each energy is a single point on 18 k-points, at a smearing of 0.15 eV, with a search for lower electronic states, extrapolated to no smearing. In those the program solves a few k-points and interpolates to the rest, which isn't its default, and the search's trials take a coarser mesh. The other cells' meshes are about as dense. The other methods are such single points on r²SCAN's lowest structures, scaled to their own volume of RuAl: PBEsol (480 eV, lengths × 0.9975) and RPBE (480 eV, lengths × 1.0131). Neighbours are an element's atoms up to 1.25 times as far as its nearest. A segregation energy is a form's energy less that of the guest's lowest form in the perfect crystal, so a negative one means that the interface binds it. Whether the guest would dissolve or precipitate isn't tested.", "known_errors": "In our tests on 6 cases at interfaces, twice the area moved the lowest segregation energy by 0.04 eV on average (8% of the mean size, and at most 0.11 eV), and the change in the work of separation by 0.07 eV on average (8% of the mean size, and at most 0.18 eV). Harder searches on other potentials found a form over 0.05 eV lower, in the bulk or at the interface, in none of 20 random cases, and on the faces in 4 of 20. None of those tests had a compound wire or SiO2. ", "lab_check": "Too few measurements could be compared to pass or fail our segregation energies at interfaces. Against the only one, a loosely measured enthalpy at Al's interface with Al₂O₃, r²SCAN bound the guest too weakly, by 57% of the measured size.", "clean_interface": {"method": "r²SCAN", "surface_cells_of_wire_and_partner": [6, 10], "angle_between_their_shortest_lattice_vectors_deg": 24.7, "wire_strain_percent": 0, "partner_principal_strains_percent": [1.6, -0.5], "wire_thickness_A": 13.0, "partner_thickness_A": 11.1, "wire_atoms_in_a_full_layer": 24, "wire_atoms_added_at_the_interface": 0, "wires_outer_layers": [{"atoms": 24, "spacing_from_the_partners_first_layer_A": 2.37}], "pairs_across_the_interface": {"Al-N": {"shortest_A": 3.94}, "Al-Ta": {"shortest_A": 2.65, "within_3.49_A": {"pairs_per_nm2": 17.2, "mean_A": 2.93}}, "Ru-N": {"shortest_A": 3.7}, "Ru-Ta": {"shortest_A": 2.45, "within_3.79_A": {"pairs_per_nm2": 31.8, "mean_A": 3.04}}}, "work_of_separation_J_m2": 5.07, "work_of_parting_one_layer_within_the_wire_J_m2": 4.23, "found_by": "learned potentials' searches over translations and the number of the wire's formula units, with the lowest forms relaxed in r²SCAN. The orientation and termination were chosen, and the interface was kept sharp."}, "in_the_perfect_crystal": [{"form": "in place of Al", "r²SCAN": {"site_without_the_guest": {"neighbours": "8 Ru at a mean 2.58 Å and 6 Al at a mean 2.98 Å", "Voronoi_volume_A3": 13.3}, "guest_to_neighbours_A": {"Ru": [2.59, 2.59, 2.59, 2.59, 2.59, 2.59, 2.59, 2.59], "Al": [3.0, 3.0, 3.0, 3.0, 3.0, 3.01]}, "guest_Voronoi_volume_A3": 13.4, "largest_move_of_the_host_A": 0.03, "guest_Bader_charge_e": 0.9}}], "at_the_interface": [{"form": "in place of Al, 3.2 Å from the plane", "such_places_per_nm2": 1.32, "r²SCAN": {"site_without_the_guest": {"neighbours": "8 Ru at a mean 2.62 Å and 6 Al at a mean 2.97 Å", "Voronoi_volume_A3": 13.6}, "guest_to_neighbours_A": {"Ru": [2.56, 2.57, 2.57, 2.57, 2.59, 2.6, 2.74, 2.81], "Al": [2.91, 2.95, 2.97, 3.02, 3.03, 3.05]}, "guest_Voronoi_volume_A3": 13.7, "largest_move_of_the_host_A": 0.05, "guest_Bader_charge_e": 0.85, "segregation_energy_eV": 0.09}}, {"form": "in place of Al, 3.3 Å from the plane", "such_places_per_nm2": 1.32, "r²SCAN": {"site_without_the_guest": {"neighbours": "8 Ru at a mean 2.64 Å and 6 Al at a mean 2.96 Å", "Voronoi_volume_A3": 13.7}, "guest_to_neighbours_A": {"Ru": [2.55, 2.55, 2.56, 2.58, 2.59, 2.6, 2.83, 2.87], "Al": [2.9, 2.93, 2.95, 3.02, 3.03, 3.06]}, "guest_Voronoi_volume_A3": 13.8, "largest_move_of_the_host_A": 0.04, "guest_Bader_charge_e": 0.83, "segregation_energy_eV": 0.14}}, {"form": "in place of Al, 3.3 Å from the plane (the tightest site)", "such_places_per_nm2": 1.32, "r²SCAN": {"site_without_the_guest": {"neighbours": "8 Ru at a mean 2.62 Å and 6 Al at a mean 2.96 Å", "Voronoi_volume_A3": 13.5}, "guest_to_neighbours_A": {"Ru": [2.52, 2.52, 2.56, 2.58, 2.59, 2.63, 2.78, 2.78], "Al": [2.91, 2.97, 2.97, 2.97, 2.99, 3.02]}, "guest_Voronoi_volume_A3": 13.6, "largest_move_of_the_host_A": 0.05, "guest_Bader_charge_e": 0.86, "segregation_energy_eV": 0.33}}, {"form": "in place of Al, 3.3 Å from the plane", "such_places_per_nm2": 1.32, "r²SCAN": {"site_without_the_guest": {"neighbours": "8 Ru at a mean 2.62 Å and 6 Al at a mean 2.95 Å", "Voronoi_volume_A3": 13.5}, "guest_to_neighbours_A": {"Ru": [2.51, 2.53, 2.56, 2.57, 2.61, 2.63, 2.77, 2.82], "Al": [2.9, 2.96, 2.97, 2.98, 2.98, 3.04]}, "guest_Voronoi_volume_A3": 13.6, "largest_move_of_the_host_A": 0.05, "guest_Bader_charge_e": 0.86, "segregation_energy_eV": 0.37}}, {"form": "in place of Al, 3.4 Å from the plane", "such_places_per_nm2": 1.32, "r²SCAN": {"site_without_the_guest": {"neighbours": "8 Ru at a mean 2.61 Å and 6 Al at a mean 2.98 Å", "Voronoi_volume_A3": 13.5}, "guest_to_neighbours_A": {"Ru": [2.49, 2.52, 2.56, 2.57, 2.62, 2.62, 2.69, 2.86], "Al": [2.89, 2.93, 2.97, 2.99, 3.05, 3.15]}, "guest_Voronoi_volume_A3": 13.6, "largest_move_of_the_host_A": 0.04, "guest_Bader_charge_e": 0.85, "segregation_energy_eV": 0.38}}, {"form": "in place of Al, 1.3 Å from the plane", "such_places_per_nm2": 1.32, "r²SCAN": {"site_without_the_guest": {"neighbours": "6 Ru at a mean 2.58 Å, 3 Ta at a mean 3.07 Å and 4 Al at a mean 2.96 Å", "Voronoi_volume_A3": 14.5}, "guest_to_neighbours_A": {"Ru": [2.56, 2.58, 2.58, 2.58, 2.59, 2.59], "Ta": [2.86, 2.87, 3.51, 3.51], "Al": [2.89, 2.99, 3.01, 3.02]}, "guest_Voronoi_volume_A3": 14.6, "largest_move_of_the_host_A": 0.04, "guest_Bader_charge_e": 0.63, "segregation_energy_eV": 0.41}}, {"form": "in place of Al, 1.3 Å from the plane (the roomiest site)", "such_places_per_nm2": 1.32, "r²SCAN": {"site_without_the_guest": {"neighbours": "6 Ru at a mean 2.59 Å, 4 Ta at a mean 3.21 Å and 4 Al at a mean 2.99 Å", "Voronoi_volume_A3": 14.7}, "guest_to_neighbours_A": {"Ru": [2.52, 2.54, 2.57, 2.59, 2.64, 2.69], "Ta": [2.85, 2.86, 3.48, 3.52], "Al": [2.95, 2.96, 3.08, 3.14]}, "guest_Voronoi_volume_A3": 14.8, "largest_move_of_the_host_A": 0.06, "guest_Bader_charge_e": 0.57, "segregation_energy_eV": 0.51}}], "lowest_form": {"segregation_energy_eV": {"r²SCAN": 0.09, "PBEsol": 0.06, "RPBE": 0.06}, "agreement": "The methods agree on the sign. In r²SCAN, PBEsol and RPBE the guest prefers the bulk. They span 0.03 eV, or 33% of the largest."}, "cohesion": {"method": "The cell is parted between its two materials by 13 Å of vacuum, with a dipole correction, and relaxed. The change in the work of separation is the guest's energy on the faces less that in its lowest form at the interface (Rice and Wang's measure), so a positive one strengthens it and a negative one embrittles it. This is ideal brittle parting, with no plasticity, and it matters only as far as the guest gathers there. r²SCAN relaxed 2 of the potential's forms on the faces. The two materials stay joined at the cell's second interface.", "lab_check": "This sort missed its lab check, of the sign of a guest's effect on adhesion. With the guest in the lowest form that counted on either face, r²SCAN (in some cases r²SCAN+rVV10) had the right sign in 12 of 13 cases where it lowers a measured adhesion, and in 6 of 11 where it raises one (3 of 11 before we found values on oxides' faces unsound, and stopped counting them). With the guest kept on the wire's face those were 9 of 13 and 9 of 11. Most of the measurements are loose, and a bare face can be far more reactive than a real one.", "doubts": ["Some of these results are doubtful; see the notes after them."], "with_the_guest_on_the_face_of_the_wire": {"form": "in place of Al, 2.0 Å beneath the outermost plane of the face of RuAl", "r²SCAN": {"site_without_the_guest": {"neighbours": "8 Ru at a mean 2.58 Å and 6 Al at a mean 2.98 Å", "Voronoi_volume_A3": 13.2}, "guest_to_neighbours_A": {"Ru": [2.54, 2.54, 2.58, 2.59, 2.6, 2.6, 2.63, 2.64], "Al": [2.94, 2.95, 3.0, 3.01, 3.05, 3.06]}, "guest_Voronoi_volume_A3": 13.4, "largest_move_of_the_host_A": 0.07, "guest_Bader_charge_e": 0.93, "change_in_work_function_eV": -0.01, "segregation_energy_eV": -0.13}, "change_in_work_of_separation_eV_per_guest": {"r²SCAN": -0.22, "PBEsol": -0.2, "RPBE": -0.18}, "at_this_coverage": {"r²SCAN": {"J_m2": -0.02, "percent_of_the_clean_work": -0.5}}, "agreement": "The methods agree on the sign. In r²SCAN, PBEsol and RPBE it lowers the work of this parting, which may not be the easiest. They span 0.04 eV, or 18% of the largest."}, "with_the_guest_on_the_face_of_the_other_material": "No form there counted, so there's no value, though that parting may be the easier one.", "notes_on_the_results": {"doubts": ["In r²SCAN, on the faces, the program questioned a state or an energy (lower_energy_magnetic_state).", "In r²SCAN, on the faces, the cell without the guest is magnetic, which may be an artefact.", "The clean RuAl parts more easily within itself, so this isn't where the joint would break, and its own atoms may also gain by staying on the other face."]}}, "structure": {"about": "The lowest form at the interface, relaxed in r²SCAN, in Å, from the guest outwards. The interface is normal to z.", "cell": [[5.965, 8.436, 0.0], [-11.931, 8.436, 0.0], [0.605, -0.431, 24.019]], "atoms": "Mo 0.00 0.00 0.00; Ru -1.53 2.05 0.05; Ru -1.50 -0.04 -2.08; Ru 1.49 -0.03 -2.09; Ru 1.51 2.08 0.03; Ru -1.47 -2.13 0.04; Ru 1.50 -2.13 -0.01; Ru -1.43 -0.06 2.33; Ru 1.73 0.06 2.21; Al 0.14 -2.01 2.10; Al 0.01 2.09 2.08; Al -0.01 2.08 -2.12; Al -3.02 -0.09 0.06; Al 0.00 -2.16 -2.13; Al 3.05 -0.04 -0.03; Al 3.04 -2.13 1.85; Al -0.02 4.15 0.06; Al -3.12 1.87 2.11; Al 0.00 -0.04 -4.20; Al -2.98 -2.14 2.06; Al 2.99 2.08 -2.13; Al -3.00 2.05 -2.15; Al -3.00 -2.16 -2.09; Al 0.07 -4.26 -0.03; Al 2.99 -2.15 -2.14; Al 3.11 2.21 2.08; Ta 0.98 -0.32 4.52; Ru -1.25 -4.14 2.21; Ru 1.49 4.17 -2.06; Ru -1.51 4.15 -2.10; Ru -4.48 2.01 -0.02; Ru 1.50 2.07 -4.21; Ru 4.46 2.09 -0.02; Ta -1.31 1.48 4.52; Ru -1.50 2.06 -4.24; Ru -1.50 -2.13 -4.21; Ru -1.50 -4.24 -2.07; Ru -4.48 -0.06 -2.11; Ru 4.48 -0.04 -2.11; Ru -1.78 4.06 2.23; Ru 1.49 -2.15 -4.23; Ru 1.51 -4.26 -2.11; Ru -4.50 -2.17 0.06; Ru 4.52 -2.17 -0.06; Ru 1.56 4.16 2.34; Ta -1.61 -1.57 4.52; Ru 1.59 -4.24 2.29; Ru 4.56 -0.02 2.30; Al 3.00 -0.04 -4.19; Al 3.00 4.21 0.07; Al -3.08 4.16 -0.05; Al -3.02 -0.04 -4.23; Al 3.01 -4.26 0.00; Ru -4.76 -0.16 2.24; Ta 1.37 2.65 4.52; Ta 0.72 -3.31 4.52; Al -0.01 4.17 -4.19; Ta 3.70 0.91 4.52; Al -0.01 -4.26 -4.15; Ta -3.89 0.22 4.52; Al 5.98 -0.02 -0.01; Ta 3.46 -1.96 4.46; N -0.65 -0.13 5.99; Al -6.04 -0.08 -0.05; Ta -0.90 4.44 4.52; Ru -1.50 6.23 -0.02; N 2.04 1.10 5.99; Al -0.12 6.09 2.10; Ru 1.53 -0.04 -6.29; Ru -4.49 4.15 -2.14; N 1.76 -1.83 5.96; Ru -1.49 -0.01 -6.31; Ru 4.48 2.06 -4.24; Ru -4.48 2.06 -4.29; Ru 4.45 -2.18 -4.26; Ru -4.48 -2.16 -4.24; Ru 4.47 -4.29 -2.13; Ru -4.61 4.08 2.30; Ru 4.46 -4.25 2.29; Ru 1.54 -6.39 -0.06; Ta -3.58 3.19 4.53; Al 0.04 -6.34 1.84; Al 0.00 6.26 -2.14; Al 2.99 4.18 -4.18; Al -6.05 2.01 1.82; Al 0.06 2.08 -6.30; N -0.29 2.85 6.00; Al -2.99 4.16 -4.26; Al 5.97 2.07 -2.14; Al 5.97 -2.16 2.05; Al -5.97 2.04 -2.17; Al 0.01 -2.12 -6.33; Ta -2.01 -4.53 4.52; Al 5.96 -2.17 -2.21; Al 2.97 -4.29 -4.23; Ta -4.30 -2.74 4.52; N -0.94 -3.12 5.99; N -2.96 1.61 6.02; N -3.27 -1.37 6.00; Al -3.07 6.23 1.82; Al -5.98 4.12 -0.02; Al -2.99 6.26 -2.17; Al -2.92 -2.14 -6.30; Al 5.96 -0.07 -4.23; Al 2.99 2.10 -6.34; Al -5.97 -0.06 -4.26; Al 2.99 -6.38 2.05; Al 2.95 -2.20 -6.36; Ta 3.19 -4.88 4.48; Al -2.96 2.10 -6.41; Al 2.98 -6.39 -2.20; N 4.45 -0.55 5.96; Ta 1.07 -0.28 7.41; N 2.34 4.09 5.99; Ta 0.48 -6.19 4.46; Ta 6.17 -0.66 4.48; Ta -1.29 1.43 7.41; Ru 7.38 -2.17 -0.07; Ru 4.41 -0.06 -6.31; Ru 1.49 4.20 -6.31; Ru -1.45 -4.26 -6.28; Ta -1.60 -1.54 7.41; Ru -1.49 6.27 -4.28; Ru 1.42 -4.27 -6.30; Ru 7.45 -0.06 -2.13; Ru -1.46 4.19 -6.37; Ru -7.47 -0.07 -2.14; N 1.47 -4.77 5.96; Ru 4.41 -6.40 -0.07; Ru -4.45 -0.03 -6.38; Ru 7.44 -0.02 2.29; Ru 1.46 -6.39 -4.26; Ru -7.59 -0.14 2.30; N -2.63 4.56 5.96; Ta -6.31 1.90 4.46; N 4.74 2.39 5.96; Ta 1.38 2.68 7.41; Ta -6.56 -1.03 4.53; N 4.18 -3.50 5.95; Ta 0.78 -3.23 7.40; Al 0.04 -0.01 -8.18; N -5.62 0.34 5.96; Ta -3.33 6.11 4.46; Ta 5.92 -3.63 4.49; Ta 3.76 0.99 7.40; N 0.03 5.83 6.02; Ta 3.47 -1.95 7.37; Ta -3.96 0.18 7.40; Al -5.97 4.15 -4.25; N -5.33 3.30 5.96; Ta -0.98 4.40 7.40; Ru -4.47 6.26 -4.28; Ta -3.66 3.14 7.39; Ru -7.46 2.04 -4.28; Al -3.00 8.34 -0.02; Ru -4.50 4.15 -6.41; N -0.61 -0.13 8.85; Ta -1.91 -4.50 7.41; Al -2.85 0.10 -8.41; Ru 4.46 -4.32 -6.36; Ru -1.24 2.18 -8.56; Al 2.98 -0.05 -8.41; Al 5.89 -2.19 -6.33; Al 5.94 2.02 -6.36; Al -5.94 -2.12 -6.40; Ta -4.27 -2.78 7.41; Al -5.98 2.02 -6.43; Ru -1.40 -2.12 -8.64; Ru 1.47 -2.13 -8.65; Ru 1.58 2.10 -8.64; N 2.07 1.13 8.85; N 1.78 -1.82 8.84; N -0.30 2.83 8.85; N 7.16 0.72 5.95; N 6.88 -2.21 5.95; Ta 3.18 -4.89 7.38; N -0.91 -3.09 8.85; Al -0.01 -4.27 -8.41; Al -3.00 6.24 -6.43; Al 0.13 4.32 -8.41; N -2.98 1.58 8.84; Al 2.91 -6.41 -6.33; Ta 2.94 -7.85 4.49; N -3.29 -1.39 8.85; N 3.89 -6.42 5.95; Ta 0.48 -6.17 7.37; Ta 6.16 -0.67 7.38; Al -2.95 -4.23 -8.18; Al 2.90 -4.31 -8.19; Ru -4.23 -2.04 -8.56; Ru 7.45 -0.10 -6.36; Al -2.96 4.18 -8.40; Al -2.99 8.37 -4.24; Ru -7.49 -0.07 -6.41; N -2.35 7.52 5.96; Ta -6.35 1.88 7.36; N 4.47 -0.54 8.83; Ru 4.34 -2.24 -8.66; Ru 4.45 2.09 -8.65; Ru -4.41 2.05 -8.70; Ta -6.65 -1.07 7.39; N 2.38 4.09 8.85; Al 5.88 -0.10 -8.19; Ta 5.87 -3.61 7.37; Ta -3.36 6.10 7.36; N 1.49 -4.76 8.83; N -2.68 4.55 8.82; Al -5.95 -0.04 -8.40; N 4.76 2.40 8.84; N 4.18 -3.48 8.82; Ta 1.08 -0.28 10.30; Ta -1.31 1.41 10.29; N -5.66 0.33 8.82; Ta -1.61 -1.54 10.29; N 0.00 5.80 8.84; Ta 1.37 2.68 10.29; Ta 0.79 -3.22 10.28; Ta 0.48 0.14 -10.80; Ru -1.43 6.27 -8.70; N -5.36 3.28 8.81; Ru 1.36 -6.46 -8.66; Ta 3.77 1.00 10.28; Ta 3.48 -1.94 10.27; Ta -3.98 0.16 10.27; Ta 2.89 -7.83 7.37; Ta -2.27 -1.19 -10.86; Al -6.09 3.98 -8.46; Ta -2.02 1.81 -10.85; Ta 0.20 -2.77 -10.84; Ta -1.00 4.38 10.27; Ta 0.71 3.02 -10.86; Ta -3.67 3.14 10.26; Ta 2.93 -1.52 -10.86; N 7.16 0.74 8.82; N 6.87 -2.20 8.81; Ta 3.18 1.45 -10.84; Ta -1.90 -4.49 10.30; Ta -4.29 -2.81 10.29; N 3.89 -6.42 8.81; Ru -4.76 6.16 -8.61; Ru -7.74 1.94 -8.61; N -0.63 -0.15 11.72; Ta -4.61 0.55 -10.86; N -2.38 7.50 8.81; Ta 3.19 -4.87 10.28; Ta -2.51 -4.07 -10.80; N 2.07 1.13 11.72; Ta -1.62 4.77 -10.86; Ta 0.50 -6.15 10.27; N 1.79 -1.82 11.72; Ta 2.62 -4.43 -10.83; Ta 6.18 -0.66 10.28; N -0.34 2.79 11.70; N -0.92 -3.09 11.72; N -3.03 1.57 11.69; Al -3.11 8.20 -8.46; Ta -5.00 -2.41 -10.85; Ta 5.61 -0.21 -10.83; Ta -6.35 1.88 10.25; Ta -4.31 3.61 -10.87; N -3.33 -1.43 11.70; Ta -6.65 -1.08 10.26; Ta -0.05 -5.74 -10.86; Ta 5.88 -3.60 10.25; Ta -3.37 6.10 10.25; Ta 5.36 -3.12 -10.90; N 4.49 -0.53 11.70; N 2.36 4.07 11.72; N 1.50 -4.75 11.70; N -2.67 4.55 11.67; N 4.77 2.40 11.72; N 4.21 -3.46 11.69; N -5.66 0.33 11.67; N -0.05 5.79 11.69; Ta -6.88 2.36 -10.88; Ta -7.29 -0.61 -10.87; Ta 2.90 -7.82 10.25; N -5.34 3.30 11.64; Ta -3.90 6.57 -10.88; Ta 2.38 -7.34 -10.90; N 6.91 -2.19 11.68; N 7.20 0.76 11.69; N 3.92 -6.41 11.68; N -2.36 7.52 11.64"}, "run_times": ["relaxations with the learned potential PET-MAD, which propose the guest's sites, 3 runs (128 to 284 atoms): 44 to 356 s each on 16 vCPUs (AMD EPYC).", "r²SCAN relaxation, 2 runs (128 atoms): 128 to 181 s each on 8 vCPUs (AMD EPYC, Intel Xeon).", "r²SCAN single point, with a search for lower electronic states, in the DFT code, 3 runs (128 to 284 atoms): 37 to 447 s each on one H200.", "r²SCAN single point, with a search for lower electronic states, in the DFT code (128 atoms): 340 s on 16 vCPUs (Intel Xeon).", "PBEsol stresses of the perfect crystal, for its lattice, in the DFT code (2 atoms): 5 s on 16 vCPUs (AMD EPYC).", "PBEsol single point, with a search for lower electronic states, in the DFT code (128 atoms): 110 s on 16 vCPUs (Intel Xeon 6975P-C).", "PBEsol single point, with a search for lower electronic states, in the DFT code, 3 runs (128 to 284 atoms): 22 to 65 s each on one H200.", "RPBE stresses of the perfect crystal, for its lattice, in the DFT code (2 atoms): 5 s on 16 vCPUs (AMD EPYC).", "RPBE single point, with a search for lower electronic states, in the DFT code (128 atoms): 286 s on 16 vCPUs (Intel Xeon Platinum 8488C).", "RPBE single point, with a search for lower electronic states, in the DFT code, 3 runs (128 to 284 atoms): 24 to 97 s each on one H100.", "r²SCAN relaxation, 2 runs (284 atoms): 19 to 44 s each on one H200.", "r²SCAN relaxation, 8 runs (284 atoms): 509 to 1,176 s each on 16 vCPUs (AMD EPYC, Intel Xeon, Intel Xeon 6975P-C).", "r²SCAN single point, with a search for lower electronic states, in the DFT code, 7 runs (284 atoms): 99 to 904 s each on one H100.", "r²SCAN single point, with a search for lower electronic states, in the DFT code (284 atoms): 1,472 s on 32 vCPUs (AMD EPYC).", "PBEsol single point, with a search for lower electronic states, in the DFT code, 2 runs (284 atoms): 67 to 70 s each on one H100.", "RPBE single point, with a search for lower electronic states, in the DFT code, 2 runs (284 atoms): 50 to 96 s each on one H200.", "r²SCAN relaxation, 3 runs (284 atoms): 33 to 36 s each on one H100."]}